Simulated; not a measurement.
{"material": "amorphous SiO₂/largely crystalline HfO₂ with an oxide layer of 75% Sr and 25% V", "family": "dipole layers between amorphous silica and largely crystalline hafnia", "design": {"dopant": "V", "codopant": "Sr", "share": 75}, "added_cations_1e14_per_cm2": {"Sr": 5.44, "V": 1.81}, "method": "Learned potentials made this structure. NEP89 quenched the two films, and PET-MAD relaxed them, and then, with every mass set to 25 u, melted the middle of the stack at 5000 K, held it at 3200 K for 4.5 ps, cooled it to 1400 K in 9 ps and then to 100 K, and relaxed it. r²SCAN at 500 eV (PAW, Γ point, dipole correction) then relaxed it for up to 12 steps, towards 0.12 eV/Å. Atoms tagged 0 stayed where the potentials put them, and those tagged 2 moved as one body. The undoped stacks' and crystalline oxides' values were calculated beforehand in the DFT code, with the same PAW files. A threshold shift is the vacuum step of a blank, which is the same stack with a layer of HfO₂, less this stack's.", "check_against_measurements": "This method missed its check: for six elements, differences between mean shifts were 0.32 V off, where 0.25 was allowed and predicting no change gives 0.44. That supports a large change's direction, and not its size. The other quantities are unchecked. Measured with Sr alone, in other stacks: the most negative of five caps of unknown dose (Kirsch et al., Applied Physics Letters, 2008), whose shifts were 0.25 to 0.6 V in size (Sivasubramani et al., VLSI Symposium 2007). No measured shift was compared for V.", "limits": "There is no silicon channel, gate metal or fixed charge, and the layer was put at the interface by hand. The potentials have no explicit long-range electrostatics. PET-MAD's energies favour large dipoles more than r²SCAN's do, so it probably exaggerates differences between layers. The slab's free faces can set its gap. The melt's height is fixed by an assumed volume for each oxide, which the added thickness mostly repeats.", "note": "This is one small glass. Its step scatters from glass to glass by 0.6 to 1.2 V, depending on the layer, so only the mean of many is a prediction. A state's shares are as the DFT code divides it among the atoms, and another division would give other shares.", "zero_of_the_shifts": "The blank only adds HfO₂ to HfO₂, which should shift nothing, yet its vacuum step lies 0.26 ± 0.05 V from that of the stack with no layer, for an unknown cause. So the zero of these shifts is unsure by about that much, and those from the blank were mostly more negative than the measured ones.", "threshold_shift_of_all_cells_V": {"mean": -0.966, "standard_error": 0.083, "cells": 128, "mean_from_the_stack_with_no_layer": -0.702}, "r2SCAN": {"vacuum_step_hafnia_less_silica_eV": -1.605, "slab_gap_eV": 2.558, "highest_filled_state_shares": {"Si": 0.04, "O": 0.95, "Hf": 0.0, "Sr": 0.01, "V": 0.0}, "lowest_empty_state_shares": {"Si": 0.0, "O": 0.29, "Hf": 0.04, "Sr": 0.01, "V": 0.66}, "threshold_shift_V": -0.236, "largest_force_left_eV_per_angstrom": 0.089, "dopants": {"Sr": {"effective_coordination_number": 5.56, "oxygen_bond_angstrom": 2.55, "share_of_its_oxygens_on_Si": 0.37, "share_of_its_oxygens_on_Hf": 0.56}, "V": {"effective_coordination_number": 3.67, "oxygen_bond_angstrom": 1.701, "share_of_its_oxygens_on_Si": 0.25, "share_of_its_oxygens_on_Hf": 0.25}}, "Si_O_Si_bridges": 44, "oxygens_on_one_Si": 8, "O_O_bonds": 0}, "structure_from_the_learned_potentials": {"cell_angstrom": [10.5, 10.5, 30.0], "elements": "Si O O O O Si Si O O O Si O Si O O Si Si O Si Si O O O O O O O Si O O Si O O O O O O O Si O Si Si O O Si O Si O O O O Si O O O O Si O O O Si O O Si O O Si O O Si Si Si O O O O Hf O O Hf Hf O O O O O Hf O O O O O Hf O O O Hf O O O O O O Hf O O Hf Hf Hf O O O O O Hf O O Hf Hf Hf O O Hf O O Hf O O O O Hf Hf O O Hf O Hf O Hf Hf O Hf Hf O Sr O O O O V Sr O Sr O O Sr O Sr O O Sr V O", "tags": "1111101001001000110101010100110100111100100110101001001000011110010110111121112112111211121211222122111121221212211111122222212121221122221222221111111111111111111", "positions_angstrom": [[6.316, 4.709, 11.328], [2.91, 8.604, 14.465], [9.813, 9.641, 12.033], [6.302, 0.273, 14.469], [8.267, 7.642, 13.008], [1.683, 9.349, 6.218], [9.182, 6.851, 9.907], [3.358, 4.165, 8.813], [4.925, 0.256, 5.975], [7.126, 9.881, 12.155], [9.61, 0.079, 6.402], [5.833, 0.377, 8.442], [4.207, 2.523, 11.665], [0.012, 7.313, 9.094], [5.95, 8.423, 5.646], [5.747, 9.278, 8.712], [8.388, 2.875, 10.186], [1.113, 2.411, 14.709], [7.364, 8.308, 6.49], [5.874, 0.14, 12.859], [2.105, 6.207, 8.061], [9.71, 5.923, 11.163], [8.967, 1.576, 6.224], [0.488, 3.831, 12.512], [4.511, 8.769, 7.767], [5.38, 8.687, 10.181], [7.072, 8.589, 8.073], [4.584, 9.181, 6.172], [8.332, 2.034, 11.513], [5.44, 1.597, 12.261], [1.116, 0.447, 8.523], [4.872, 3.998, 11.53], [8.209, 4.13, 6.914], [3.106, 8.949, 5.495], [7.164, 0.01, 17.012], [1.606, 5.087, 10.511], [2.988, 2.64, 12.752], [4.477, 9.875, 12.845], [8.014, 2.541, 7.146], [8.266, 6.064, 8.814], [7.512, 10.059, 15.414], [0.682, 6.831, 7.689], [0.907, 7.991, 6.611], [0.804, 1.227, 12.391], [3.252, 8.805, 12.937], [1.533, 2.036, 8.508], [1.391, 2.558, 13.137], [8.243, 2.182, 8.718], [3.894, 7.546, 12.136], [2.145, 10.183, 7.53], [6.48, 2.259, 6.738], [0.743, 10.302, 11.631], [10.131, 0.107, 7.959], [10.202, 5.732, 7.033], [5.912, 6.516, 14.215], [7.892, 6.78, 6.321], [8.597, 5.654, 7.265], [3.987, 2.076, 7.548], [8.492, 9.428, 6.082], [8.391, 8.128, 10.491], [0.171, 4.593, 11.081], [3.826, 6.506, 9.832], [7.157, 3.996, 10.172], [5.31, 1.259, 7.179], [0.48, 10.253, 5.524], [3.605, 2.025, 10.227], [3.064, 2.584, 8.746], [1.049, 10.454, 10.055], [1.932, 9.36, 12.181], [2.675, 5.5, 9.381], [4.796, 7.292, 10.823], [8.391, 8.858, 11.941], [0.655, 5.731, 16.377], [7.544, 2.649, 16.054], [1.961, 9.411, 22.692], [7.41, 8.485, 15.472], [8.646, 1.441, 17.097], [8.876, 8.523, 18.671], [8.959, 9.411, 22.69], [3.897, 9.723, 18.882], [1.865, 6.721, 20.459], [3.711, 9.085, 24.504], [5.548, 8.407, 18.654], [2.004, 0.052, 19.019], [0.156, 0.318, 20.804], [1.956, 1.438, 22.49], [9.012, 6.941, 20.284], [0.144, 5.642, 20.887], [3.72, 5.545, 20.815], [5.46, 4.159, 22.69], [3.477, 7.995, 20.02], [8.961, 4.163, 22.694], [5.393, 6.986, 20.274], [5.497, 0.503, 18.876], [3.71, 1.392, 24.444], [0.209, 6.644, 24.455], [3.712, 0.024, 22.974], [3.235, 3.275, 17.471], [7.21, 6.643, 24.45], [1.961, 4.163, 22.689], [0.397, 8.081, 20.132], [7.017, 0.226, 20.885], [3.832, 0.284, 20.84], [5.56, 1.75, 20.435], [0.213, 3.833, 24.503], [8.647, 5.811, 18.685], [5.46, 7.939, 24.08], [0.209, 0.026, 22.975], [7.312, 4.34, 19.194], [7.209, 3.833, 24.505], [8.81, 3.007, 18.524], [0.209, 9.087, 24.503], [8.958, 1.439, 22.493], [3.634, 2.795, 20.332], [3.922, 4.278, 18.975], [5.537, 5.614, 18.812], [0.565, 2.739, 19.951], [9.235, 1.96, 20.37], [7.156, 9.587, 19.203], [8.959, 7.939, 24.081], [8.961, 6.69, 22.496], [3.711, 6.643, 24.452], [5.459, 2.687, 24.08], [5.458, 1.438, 22.494], [0.21, 1.393, 24.446], [2.03, 1.493, 20.443], [7.208, 9.084, 24.504], [0.088, 0.753, 17.306], [5.458, 6.686, 22.497], [8.886, 0.366, 15.173], [8.96, 2.688, 24.079], [1.959, 7.94, 24.084], [7.238, 5.519, 20.849], [7.199, 8.026, 20.545], [0.21, 5.278, 22.981], [5.461, 9.409, 22.688], [3.711, 5.277, 22.979], [7.211, 1.392, 24.451], [0.077, 9.77, 18.884], [7.21, 5.275, 22.978], [1.959, 6.69, 22.499], [1.96, 2.688, 24.076], [7.211, 0.026, 22.977], [3.71, 3.834, 24.504], [5.177, 1.785, 16.648], [3.202, 6.649, 16.509], [3.769, 10.093, 16.947], [6.057, 6.308, 11.114], [0.988, 8.296, 17.413], [7.416, 6.201, 13.688], [4.919, 8.14, 15.805], [8.786, 0.494, 19.052], [0.922, 3.368, 17.146], [5.67, 3.127, 18.781], [9.874, 3.624, 10.079], [8.537, 2.725, 13.753], [8.327, 5.554, 14.906], [9.037, 7.077, 16.626], [7.25, 4.682, 12.678], [7.376, 2.849, 20.652], [1.623, 10.324, 15.632], [1.742, 6.681, 17.214], [2.091, 5.665, 18.695]]}, "structure_after_r2SCAN": {"cell_angstrom": [10.5, 10.5, 30.0], "elements": "Si O O O O Si Si O O O Si O Si O O Si Si O Si Si O O O O O O O Si O O Si O O O O O O O Si O Si Si O O Si O Si O O O O Si O O O O Si O O O Si O O Si O O Si O O Si Si Si O O O O Hf O O Hf Hf O O O O O Hf O O O O O Hf O O O Hf O O O O O O Hf O O Hf Hf Hf O O O O O Hf O O Hf Hf Hf O O Hf O O Hf O O O O Hf Hf O O Hf O Hf O Hf Hf O Hf Hf O Sr O O O O V Sr O Sr O O Sr O Sr O O Sr V O", "tags": "1111101001001000110101010100110100111100100110101001001000011110010110111121112112111211121211222122111121221212211111122222212121221122221222221111111111111111111", "positions_angstrom": [[6.367, 4.743, 11.39], [2.878, 8.69, 14.531], [9.994, 9.608, 12.062], [6.647, 0.686, 14.335], [8.406, 7.678, 13.009], [1.683, 9.349, 6.218], [9.177, 6.87, 9.892], [3.358, 4.165, 8.813], [4.925, 0.256, 5.975], [7.264, 9.904, 12.137], [9.61, 0.079, 6.402], [5.833, 0.377, 8.442], [4.248, 2.511, 11.602], [0.012, 7.313, 9.094], [5.95, 8.423, 5.646], [5.747, 9.278, 8.712], [8.398, 2.879, 10.174], [1.249, 2.654, 14.668], [7.364, 8.308, 6.49], [6.057, 0.202, 12.86], [2.105, 6.207, 8.061], [9.681, 5.931, 11.148], [8.967, 1.576, 6.224], [0.507, 3.919, 12.484], [4.511, 8.769, 7.767], [5.384, 8.699, 10.188], [7.072, 8.589, 8.073], [4.584, 9.181, 6.172], [8.32, 2.003, 11.472], [5.394, 1.471, 12.106], [1.116, 0.447, 8.523], [4.95, 3.967, 11.549], [8.209, 4.13, 6.914], [3.106, 8.949, 5.495], [7.449, 0.486, 16.893], [1.592, 5.108, 10.491], [3.03, 2.674, 12.676], [4.788, 9.777, 13.251], [8.014, 2.541, 7.146], [8.266, 6.064, 8.814], [7.808, 10.478, 15.335], [0.682, 6.831, 7.689], [0.907, 7.991, 6.611], [0.768, 1.347, 12.412], [3.376, 8.913, 13.048], [1.533, 2.036, 8.508], [1.451, 2.681, 13.088], [8.243, 2.182, 8.718], [3.922, 7.664, 12.169], [2.145, 10.183, 7.53], [6.48, 2.259, 6.738], [0.862, 10.403, 11.661], [10.131, 0.107, 7.959], [10.202, 5.732, 7.033], [6.137, 6.704, 14.383], [7.892, 6.78, 6.321], [8.597, 5.654, 7.265], [3.987, 2.076, 7.548], [8.492, 9.428, 6.082], [8.448, 8.176, 10.488], [0.16, 4.629, 11.041], [3.805, 6.502, 9.903], [7.222, 4.051, 10.226], [5.31, 1.259, 7.179], [0.48, 10.253, 5.524], [3.61, 2.018, 10.196], [3.064, 2.584, 8.746], [1.087, 10.483, 10.069], [2.219, 9.709, 12.224], [2.675, 5.5, 9.381], [4.794, 7.317, 10.855], [8.529, 8.889, 11.941], [1.086, 6.262, 16.097], [7.79, 3.034, 15.853], [2.244, 10.103, 22.493], [7.679, 8.912, 15.376], [8.93, 1.941, 16.954], [9.186, 9.122, 18.488], [9.243, 10.103, 22.492], [4.174, 10.346, 18.697], [2.142, 7.356, 20.259], [3.994, 9.777, 24.306], [5.822, 9.028, 18.497], [2.295, 0.692, 18.841], [0.45, 0.983, 20.623], [2.24, 2.13, 22.292], [9.299, 7.569, 20.085], [0.417, 6.291, 20.702], [4.013, 6.202, 20.602], [5.743, 4.851, 22.492], [3.734, 8.63, 19.814], [9.244, 4.855, 22.495], [5.677, 7.61, 20.076], [5.764, 1.139, 18.672], [3.993, 2.084, 24.246], [0.492, 7.336, 24.256], [3.995, 0.716, 22.775], [3.5, 3.865, 17.279], [7.494, 7.335, 24.251], [2.245, 4.855, 22.49], [0.674, 8.732, 20.02], [7.282, 0.888, 20.687], [4.117, 0.956, 20.644], [5.834, 2.4, 20.225], [0.496, 4.525, 24.305], [8.958, 6.412, 18.487], [5.743, 8.63, 23.882], [0.492, 0.718, 22.776], [7.592, 4.974, 18.994], [7.492, 4.525, 24.307], [9.074, 3.581, 18.294], [0.493, 9.778, 24.305], [9.241, 2.131, 22.295], [3.906, 3.462, 20.103], [4.199, 4.934, 18.725], [5.848, 6.251, 18.614], [0.837, 3.379, 19.74], [9.511, 2.611, 20.171], [7.44, 10.191, 19.033], [9.243, 8.631, 23.882], [9.245, 7.382, 22.298], [3.995, 7.335, 24.254], [5.743, 3.379, 23.881], [5.741, 2.13, 22.295], [0.493, 2.085, 24.248], [2.324, 2.16, 20.242], [7.492, 9.776, 24.306], [0.372, 1.277, 17.171], [5.741, 7.378, 22.298], [9.212, 0.726, 15.088], [9.244, 3.38, 23.881], [2.242, 8.632, 23.885], [7.523, 6.17, 20.644], [7.489, 8.66, 20.367], [0.494, 5.97, 22.782], [5.744, 10.101, 22.489], [3.994, 5.968, 22.78], [7.494, 2.084, 24.252], [0.367, 10.384, 18.779], [7.494, 5.967, 22.78], [2.242, 7.382, 22.301], [2.244, 3.38, 23.877], [7.495, 0.718, 22.778], [3.993, 4.526, 24.305], [5.441, 2.368, 16.469], [3.72, 7.033, 16.613], [4.048, 10.636, 16.747], [6.05, 6.329, 11.169], [1.379, 8.776, 17.304], [7.57, 6.275, 13.751], [5.199, 8.615, 15.693], [9.067, 1.088, 18.917], [1.174, 3.908, 16.962], [5.947, 3.765, 18.567], [9.889, 3.612, 10.072], [8.764, 2.808, 13.62], [8.572, 5.777, 14.956], [9.419, 7.582, 16.402], [7.269, 4.736, 12.766], [7.659, 3.509, 20.45], [1.863, 10.738, 15.539], [2.136, 7.187, 17.012], [2.26, 6.21, 18.542]]}, "run_times": ["melt and quench of 2 cells with the learned potential PET-MAD, 64 runs (163 atoms): 2,560 to 5,248 s each on 4 vCPUs (AMD EPYC, Intel Xeon).", "r²SCAN relaxation, 128 runs (163 atoms): 107 to 1,574 s each on 16 vCPUs (AMD EPYC, Intel Xeon).", "HSE06 single point, 4 runs (163 atoms): 439 to 1,027 s each on 16 vCPUs (AMD EPYC, Intel Xeon)."]}